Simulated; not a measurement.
{"formula": "Ba2Mg2CuP3", "space_group": "P6_3/mmc", "property": "band gap", "method": {"name": "HSE06, without phonons or spin–orbit coupling, but for the values that name the coupling", "program": "dft", "known_error": "In our tests on 80 compounds of Cu or Ag, HSE06 missed the measured gap by 0.35 eV on average, and was usually too narrow."}, "structure": {"cell": {"a": 4.305, "c": 24.349}, "sites": [["Ba", "4e", 0, 0, 0.1573], ["Mg", "4f", "1/3", "2/3", 0.5384], ["Cu", "2c", "1/3", "2/3", 0.25], ["P", "2d", "1/3", "2/3", 0.75], ["P", "4f", "1/3", "2/3", 0.0699]], "relaxed_in": "r²SCAN", "starting_structure": "a calculated one, made by putting other elements into a structure from the Materials Project or the Crystallography Open Database and relaxing it with the learned potential PET-OMat"}, "values": {"band_gap_eV": 1.05, "gap_type": "indirect", "valence_top_at": "Γ", "conduction_bottom_at": "M", "least_direct_gap_eV": 1.61, "least_direct_gap_at": "Γ", "band_gap_with_spin_orbit_eV": 1.03}, "ground_state": {"method": "r²SCAN", "program": "dft", "energy_above_hull_meV_per_atom": 7, "band_gap_eV": 0.62, "magnetic_order": "none"}, "notes_on_the_results": {"notes": ["The gap with spin–orbit coupling is HSE06's, less the 0.02 eV that the coupling takes from the gap in r²SCAN on this structure."]}, "run_times": {"this_property": ["HSE06 single point with band energies (16 atoms, 98 k-points, bands at 2 k-points): 51 s on 16 vCPUs (AMD EPYC).", "r²SCAN+SOC single point with band energies (16 atoms, 98 k-points, with a search for the band edges over many further k-points): 16 s on 16 vCPUs (AMD EPYC).", "Together these used 18 vCPU-minutes.", "Of these, the runs added for a study of the band edges with spin–orbit coupling (methods run: r²SCAN+SOC) used 4.3 vCPU-minutes.", "A calculation may also rest on runs that weren't added for it."]}}